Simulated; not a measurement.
{"material": "amorphous SiO₂/largely crystalline HfO₂ with an oxide layer of Y, at 3.6×10¹⁴ cations/cm²", "family": "thinner and thicker dipole layers between amorphous silica and largely crystalline hafnia", "design": {"dopant": "Y", "codopant": null, "share": 50, "cations": 4}, "added_cations_1e14_per_cm2": {"Y": 3.63}, "method": "Learned potentials made this structure. NEP89 quenched the two films, and PET-MAD relaxed them, and then, with every mass set to 25 u, melted the middle of the stack at 5000 K, held it at 3200 K for 4.5 ps, cooled it to 1400 K in 9 ps and then to 100 K, and relaxed it. r²SCAN at 500 eV (PAW, Γ point, dipole correction) then relaxed it for up to 12 steps, towards 0.12 eV/Å. Atoms tagged 0 stayed where the potentials put them, and those tagged 2 moved as one body. The undoped stacks' and crystalline oxides' values were calculated beforehand in the DFT code, with the same PAW files. A threshold shift is the vacuum step of a blank, which is the same stack with a layer of HfO₂, less this stack's. The blank's layer has as many cations as this one. What HSE06 adds to the blank is taken from a blank with eight. No cell was tested for whether bonds still join the silica to the hafnia.", "check_against_measurements": "At this dose the method failed its check. With La, Al and Y, mean shifts from the blank were 0.165 V off, where predicting no shift gives 0.166, though the three came out in the measured order. From the stack with no layer, which wasn't the check's zero, they were 0.05 V off. The measured values were interpolated or scaled from other doses, and the other elements and quantities are unchecked at this one. Measured with Y alone, in other stacks: −0.14 V for 0.1 nm of its oxide, and −0.22 V for 0.7 nm (Zheng et al., IEEE Transactions on Electron Devices, 2022).", "limits": "There is no silicon channel, gate metal or fixed charge, and the layer was put at the interface by hand. The potentials have no explicit long-range electrostatics. PET-MAD's energies favour large dipoles more than r²SCAN's do, so it probably exaggerates differences between layers. The slab's free faces can set its gap. The melt's height is fixed by an assumed volume for each oxide, which the added thickness mostly repeats.", "note": "This is one small glass. Its step scatters from glass to glass by 0.6 to 1.2 V, depending on the layer, so only the mean of many is a prediction. A state's shares are as the DFT code divides it among the atoms, and another division would give other shares.", "zero_of_the_shifts": "The blank only adds HfO₂ to HfO₂, which should shift nothing, yet its vacuum step lies 0.21 ± 0.05 V from that of the stack with no layer, for an unknown cause. So the zero of these shifts is unsure by about that much, and those from the blank were mostly more negative than the measured ones. This layer's mean shift is negative from the blank and positive from the stack with no layer, so the calculation doesn't show which way it moves a threshold.", "threshold_shift_of_all_cells_V": {"mean": -0.165, "standard_error": 0.071, "cells": 128, "mean_from_the_stack_with_no_layer": 0.048}, "r2SCAN": {"vacuum_step_hafnia_less_silica_eV": -0.157, "slab_gap_eV": 3.24, "highest_filled_state_shares": {"O": 0.93, "Si": 0.0, "Hf": 0.05, "Y": 0.02}, "lowest_empty_state_shares": {"O": 0.59, "Si": 0.4, "Hf": 0.0, "Y": 0.0}, "threshold_shift_V": -0.134, "largest_force_left_eV_per_angstrom": 0.118, "dopants": {"Y": {"effective_coordination_number": 4.79, "oxygen_bond_angstrom": 2.248, "share_of_its_oxygens_on_Si": 0.41, "share_of_its_oxygens_on_Hf": 0.71}}, "Si_O_Si_bridges": 43, "oxygens_on_one_Si": 10, "O_O_bonds": 0}, "structure_from_the_learned_potentials": {"cell_angstrom": [10.5, 10.5, 28.0], "elements": "O O O O Si O O Si O Si O Si O O O O O Si Si O O Si Si Si O Si O O O Si O O O Si Si O O O Si O Si O O Si O Si O O Si O O O O O Si O O O O O O Si O Si Si O O O Si O O Si O O Hf O O O O O Hf O Hf Hf O O O Hf Hf O Hf Hf O O Hf Hf O O O O O O O O O Hf O O Hf Hf O O O O O O O Hf O O O Hf Hf Hf O Hf Hf O O O Hf O O O Hf O O O Hf O Hf O Hf O O Y O O Y O O Y Y O", "tags": "1110101011001110101010100111111101010000011100000000000110011100111100011122121222121121222221111111221212212122121121211121112222122112211121221111111111", "positions_angstrom": [[2.234, 6.846, 12.986], [8.131, 8.36, 9.925], [9.817, 1.786, 12.251], [5.884, 2.443, 5.704], [0.546, 0.865, 11.642], [0.564, 1.267, 5.619], [7.263, 2.376, 11.974], [8.22, 1.629, 8.504], [8.505, 5.898, 9.615], [3.589, 6.416, 12.151], [4.979, 0.571, 7.47], [3.121, 4.092, 7.887], [8.335, 8.879, 12.375], [10.452, 9.862, 11.919], [3.072, 9.664, 14.506], [8.508, 2.124, 5.465], [1.942, 6.602, 15.788], [9.2, 8.319, 6.081], [1.376, 8.992, 8.982], [8.0, 7.351, 5.475], [5.755, 0.976, 10.038], [5.835, 0.018, 8.723], [9.39, 8.598, 11.099], [1.862, 1.843, 8.981], [3.276, 1.653, 5.835], [4.128, 7.972, 9.271], [8.666, 2.072, 9.938], [3.394, 4.836, 9.279], [0.029, 5.692, 14.137], [1.226, 6.715, 14.271], [9.363, 4.189, 11.368], [0.053, 8.963, 9.747], [7.012, 6.582, 7.752], [8.906, 5.78, 11.221], [3.934, 6.487, 6.374], [2.857, 9.042, 9.525], [9.583, 1.3, 7.701], [5.411, 6.386, 5.68], [4.66, 1.943, 6.654], [0.157, 7.94, 5.432], [6.974, 6.236, 6.151], [0.63, 8.317, 14.544], [2.942, 2.431, 10.098], [8.749, 2.697, 11.414], [1.915, 0.639, 7.89], [9.534, 1.0, 6.097], [1.792, 3.168, 8.019], [2.84, 7.321, 5.515], [8.152, 7.243, 8.713], [7.395, 0.229, 8.316], [2.162, 9.77, 5.629], [4.149, 7.168, 7.816], [7.429, 4.682, 5.833], [3.195, 5.057, 6.599], [1.643, 8.293, 6.012], [3.273, 4.824, 11.79], [3.971, 7.113, 10.635], [9.048, 9.944, 5.83], [7.467, 2.858, 7.746], [9.956, 7.05, 11.389], [4.815, 6.8, 13.077], [5.809, 1.942, 11.357], [4.41, 3.12, 7.743], [1.981, 0.748, 6.244], [3.684, 3.855, 10.56], [0.792, 1.188, 10.031], [5.386, 9.004, 9.108], [1.887, 1.174, 12.448], [7.337, 3.072, 6.138], [9.196, 7.953, 7.684], [1.437, 8.235, 7.609], [1.594, 9.559, 15.163], [2.153, 3.52, 16.924], [0.596, 8.599, 18.908], [2.242, 0.536, 22.14], [0.489, 6.935, 22.564], [5.662, 3.524, 16.945], [2.245, 9.783, 20.556], [9.229, 1.119, 16.924], [5.743, 9.79, 20.552], [9.241, 0.537, 22.138], [5.742, 7.263, 20.753], [9.156, 10.17, 18.464], [5.742, 0.54, 22.137], [7.702, 8.851, 14.993], [0.639, 0.313, 14.971], [5.742, 2.013, 20.747], [7.395, 2.205, 16.931], [7.493, 8.377, 21.036], [7.493, 4.495, 22.509], [5.742, 5.79, 22.141], [0.494, 3.122, 21.038], [3.993, 4.494, 22.513], [7.113, 6.299, 15.29], [7.642, 7.678, 16.713], [0.49, 2.153, 17.309], [4.002, 5.828, 18.006], [3.807, 8.627, 18.774], [5.746, 0.947, 16.773], [0.452, 0.696, 18.777], [0.492, 4.492, 22.509], [9.243, 7.258, 20.743], [7.425, 0.707, 18.635], [7.495, 6.937, 22.563], [7.556, 8.671, 18.81], [7.493, 3.127, 21.035], [2.242, 7.256, 20.75], [9.426, 8.858, 16.918], [3.991, 8.375, 21.04], [9.192, 4.903, 18.376], [7.492, 9.745, 22.511], [0.491, 9.742, 22.507], [7.563, 3.471, 18.804], [2.242, 2.006, 20.748], [0.485, 3.392, 18.943], [4.06, 0.667, 18.636], [3.99, 6.935, 22.568], [5.751, 4.743, 18.459], [9.243, 2.009, 20.748], [7.845, 5.873, 12.432], [3.954, 3.392, 18.929], [2.299, 4.68, 18.454], [3.992, 3.126, 21.038], [3.429, 0.962, 13.657], [4.991, 1.171, 12.5], [2.259, 10.145, 18.515], [2.242, 5.786, 22.141], [5.742, 4.541, 20.554], [3.992, 1.686, 22.564], [3.994, 9.744, 22.513], [4.008, 2.144, 17.072], [7.491, 1.687, 22.562], [9.24, 9.786, 20.553], [3.742, 2.161, 15.069], [5.782, 10.035, 18.362], [9.243, 4.535, 20.552], [0.492, 1.684, 22.567], [1.942, 9.0, 16.713], [0.431, 7.485, 17.199], [7.775, 2.81, 15.125], [9.242, 5.788, 22.135], [9.334, 6.326, 16.763], [0.493, 8.372, 21.035], [2.244, 4.534, 20.557], [5.179, 3.367, 10.886], [9.239, 9.983, 14.096], [7.298, 5.966, 18.161], [2.21, 1.056, 17.04], [3.86, 7.601, 16.798], [0.661, 5.929, 18.468], [9.51, 3.72, 16.844], [8.675, 4.79, 14.91], [6.834, 7.474, 13.431], [5.757, 8.543, 16.902]]}, "structure_after_r2SCAN": {"cell_angstrom": [10.5, 10.5, 28.0], "elements": "O O O O Si O O Si O Si O Si O O O O O Si Si O O Si Si Si O Si O O O Si O O O Si Si O O O Si O Si O O Si O Si O O Si O O O O O Si O O O O O O Si O Si Si O O O Si O O Si O O Hf O O O O O Hf O Hf Hf O O O Hf Hf O Hf Hf O O Hf Hf O O O O O O O O O Hf O O Hf Hf O O O O O O O Hf O O O Hf Hf Hf O Hf Hf O O O Hf O O O Hf O O O Hf O Hf O Hf O O Y O O Y O O Y Y O", "tags": "1110101011001110101010100111111101010000011100000000000110011100111100011122121222121121222221111111221212212122121121211121112222122112211121221111111111", "positions_angstrom": [[2.021, 6.839, 12.66], [8.049, 8.36, 9.893], [9.831, 1.853, 12.208], [5.884, 2.443, 5.704], [0.506, 0.883, 11.577], [0.564, 1.267, 5.619], [7.278, 2.335, 11.899], [8.22, 1.629, 8.504], [8.599, 5.903, 9.558], [3.488, 6.428, 12.085], [4.979, 0.571, 7.47], [3.121, 4.092, 7.887], [8.195, 9.126, 12.223], [10.4, 9.908, 11.811], [2.908, 9.583, 14.164], [8.508, 2.124, 5.465], [1.712, 6.566, 15.438], [9.2, 8.319, 6.081], [1.343, 8.992, 8.981], [8.0, 7.351, 5.475], [5.746, 1.023, 9.976], [5.835, 0.018, 8.723], [9.315, 8.714, 11.068], [1.862, 1.843, 8.981], [3.276, 1.653, 5.835], [4.115, 7.973, 9.26], [8.707, 2.159, 9.894], [3.403, 4.829, 9.28], [-0.177, 5.638, 13.768], [1.0, 6.675, 13.925], [9.277, 4.264, 11.428], [-0.019, 9.002, 9.666], [7.012, 6.582, 7.752], [8.868, 5.862, 11.187], [3.934, 6.487, 6.374], [2.819, 9.002, 9.549], [9.583, 1.3, 7.701], [5.411, 6.386, 5.68], [4.66, 1.943, 6.654], [0.157, 7.94, 5.432], [6.974, 6.236, 6.151], [0.427, 8.254, 14.206], [2.96, 2.417, 10.079], [8.748, 2.744, 11.383], [1.915, 0.639, 7.89], [9.534, 1.0, 6.097], [1.792, 3.168, 8.019], [2.84, 7.321, 5.515], [8.152, 7.243, 8.713], [7.395, 0.229, 8.316], [2.162, 9.77, 5.629], [4.149, 7.168, 7.816], [7.429, 4.682, 5.833], [3.195, 5.057, 6.599], [1.643, 8.293, 6.012], [3.281, 4.813, 11.784], [4.029, 7.089, 10.606], [9.048, 9.944, 5.83], [7.467, 2.858, 7.746], [9.859, 7.165, 11.398], [4.553, 6.939, 13.141], [5.82, 1.923, 11.323], [4.41, 3.12, 7.743], [1.981, 0.748, 6.244], [3.685, 3.842, 10.56], [0.734, 1.241, 9.972], [5.356, 9.022, 9.113], [1.916, 1.161, 12.25], [7.337, 3.072, 6.138], [9.196, 7.953, 7.684], [1.437, 8.235, 7.609], [1.37, 9.537, 14.699], [1.884, 3.646, 16.393], [0.268, 8.77, 18.375], [1.989, 0.695, 21.593], [0.237, 7.093, 22.017], [5.449, 3.661, 16.423], [1.993, 9.941, 20.008], [8.984, 1.173, 16.249], [5.49, 9.949, 20.005], [8.988, 0.696, 21.591], [5.49, 7.422, 20.206], [8.944, 10.288, 17.912], [5.489, 0.698, 21.589], [7.276, 9.093, 14.664], [0.464, 0.315, 14.522], [5.489, 2.172, 20.199], [7.148, 2.347, 16.441], [7.24, 8.535, 20.489], [7.24, 4.653, 21.962], [5.489, 5.948, 21.594], [0.241, 3.281, 20.491], [3.741, 4.652, 21.965], [6.863, 6.466, 14.877], [7.39, 7.821, 16.298], [0.254, 2.288, 16.751], [3.77, 5.975, 17.46], [3.557, 8.792, 18.238], [5.48, 1.07, 16.249], [0.192, 0.859, 18.197], [0.239, 4.651, 21.962], [8.99, 7.417, 20.196], [7.216, 0.845, 18.058], [7.242, 7.095, 22.016], [7.348, 8.818, 18.282], [7.24, 3.285, 20.488], [1.989, 7.414, 20.202], [9.192, 9.002, 16.324], [3.738, 8.533, 20.492], [8.953, 5.022, 17.873], [7.24, 9.903, 21.964], [0.238, 9.9, 21.959], [7.304, 3.607, 18.287], [1.99, 2.164, 20.201], [0.233, 3.536, 18.386], [3.823, 0.834, 18.146], [3.737, 7.094, 22.021], [5.498, 4.903, 17.932], [8.991, 2.167, 20.201], [7.669, 5.996, 12.252], [3.699, 3.559, 18.379], [2.047, 4.85, 17.892], [3.739, 3.284, 20.49], [3.421, 0.907, 13.442], [5.071, 1.032, 12.414], [2.038, 10.285, 17.986], [1.989, 5.944, 21.594], [5.489, 4.7, 20.007], [3.739, 1.844, 22.017], [3.741, 9.902, 21.966], [3.773, 2.304, 16.605], [7.238, 1.846, 22.014], [8.987, 9.944, 20.006], [3.55, 2.346, 14.609], [5.521, 10.181, 17.84], [8.99, 4.694, 20.004], [0.239, 1.842, 22.02], [1.702, 9.065, 16.269], [0.174, 7.596, 16.705], [7.547, 2.868, 14.605], [8.989, 5.947, 21.588], [9.073, 6.445, 16.297], [0.24, 8.53, 20.488], [1.992, 4.693, 20.009], [5.174, 3.355, 10.912], [8.848, 10.381, 14.056], [7.053, 6.11, 17.704], [1.999, 1.179, 16.506], [3.632, 7.719, 16.198], [0.402, 6.07, 17.993], [9.194, 3.799, 16.351], [8.357, 4.913, 14.42], [6.605, 7.71, 13.105], [5.493, 8.65, 16.473]]}, "run_times": ["melt and quench of 2 cells with the learned potential PET-MAD, 64 runs (154 atoms): 2,004 to 4,438 s each on 4 vCPUs (AMD EPYC, Intel Xeon).", "r²SCAN relaxation, 128 runs (154 atoms): 98 to 738 s each on 16 vCPUs (AMD EPYC, Intel Xeon).", "HSE06 single point, 4 runs (154 atoms): 364 to 607 s each on 16 vCPUs (AMD EPYC)."]}